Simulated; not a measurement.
{"formula": "Cu2Au2Zn7", "space_group": "C2/m", "property": "optical response and colour of a metal", "method": {"name": "r²SCAN", "program": "dft", "known_error": "In our tests on 21 metals, its reflectance near 633 nm missed the measured one by 4 percentage points in the median, but by 19 to 28 in copper, TiN and AuAl₂, and in an earlier test by 38 in VN."}, "notes": ["The spectrum is that of independent particles, without local fields or spin–orbit coupling. The free electrons' damping isn't calculated, but taken as 0.1 eV. The transitions between bands are smeared by 0.1 eV, and their lifetimes, which would smooth peaks and dips, are left out.", "A reflectance is a flat surface's at normal incidence, and the colour is that of its mirror reflection in daylight. They and ε are means over polarisations. The film is free-standing and has that mean ε, and the sunlight is AM1.5G. The sphere is far smaller than the wavelength, and a value for a range is a mean over photon energy.", "The lowest plasmon is taken as the first energy at which ε₁ rises through zero with an ε₂ under 2, or under 5 if that zero is sharp. The strongest peak of energy loss can lie far higher. Over 8 eV ε₁ often grazes zero, so the plasmon can be many eV wide, and another zero could have counted. Its energy hasn't been tested against measurement."], "structure": {"cell": {"a": 6.564, "b": 7.445, "c": 6.651, "beta": 101.97}, "sites": [["Cu", "4i", 0.3822, 0, 0.6344], ["Au", "4g", 0, 0.3068, 0], ["Zn", "2c", 0, 0, 0.5], ["Zn", "4i", 0.1472, 0, 0.8963], ["Zn", "8j", 0.2099, 0.309, 0.6818]], "relaxed_in": "r²SCAN", "starting_structure": "a calculated one from the Alexandria database"}, "values": {"unscreened_plasma_energy_of_free_electrons_eV": 6.85, "least_unscreened_plasma_energy_over_polarisations_eV": 6.43, "polarisation_of_plasmon_and_onset": "in the direction in which the crystal conducts best", "lowest_plasmon_eV": 11.88, "interband_onset_eV": null, "reflectance_percent": {"450 nm": 69, "550 nm": 66, "633 nm": 68, "650 nm": 68}, "permittivity_at_633_nm": {"ε1": -12, "ε2": 26}, "interband_ε2": {"0.5 eV": 58, "0.75 eV": 43, "1 eV": 34, "1.25 eV": 29, "1.5 eV": 27, "2 eV": 25, "3 eV": 13, "5 eV": 4.2}, "plasmonic_quality_−ε1/ε2_at_633_nm": 0.47, "colour_CIELAB": {"L*": 85, "a*": 2, "b*": -2, "C*": 3}, "sunlight_absorbed_by_an_opaque_piece_percent": 28, "daylight_through_a_10_nm_film_percent": 17, "width_of_hyperbolic_range_eV": 0.0, "absorption_of_a_small_sphere_in_water_um2_per_um3": {"400 to 700 nm": 12, "700 to 1350 nm": 3.6}, "mean_interband_ε2_from_800_to_2500_nm": 37}, "ground_state": {"method": "r²SCAN", "program": "dft", "energy_above_hull_meV_per_atom": 13, "magnetic_order": "none"}, "notes_on_the_results": {"notes": ["The free electrons' plasma energy is 6.85 eV (7.2 along b, 6.9 at 24° from c and 6.4 at 36° from a). The plasmon is given for light polarised in the direction in which the crystal conducts best. With the transitions between bands, the lowest plasmon lies at 11.88 eV, where that polarisation's ε₁ rises through zero and ε₂, with the free electrons' part, is 1.6.", "For light polarised in the direction in which the crystal conducts best, the ε₂ of the transitions between bands is already over 1 at 0.3 eV, the lowest energy that is looked at, so no onset is given. A clear window, in which it stays under 1 just above the plasmon, is looked for only where the plasmon lies under 5 eV.", "At 633 nm, depending on the polarisation, the reflectance runs from 64 to 71%, a contrast of 7 points.", "The absorption of a small sphere of it in water has no strong, clear peak between 0.5 and 5 eV, but rises to 125 μm² per μm³ by 5 eV. The sphere's plasmon needs ε₁ near −3.5 and a small ε₂."]}, "run_times": {"this_property": ["r²SCAN single point with independent-particle optics (11 atoms, 384 k-points, 192-point k-mesh for the optics, 132 bands, k·p interpolation between the k-points): 39 s on 16 vCPUs (AMD EPYC)."]}}